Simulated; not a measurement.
{"material": "amorphous SiO₂/largely crystalline HfO₂ with an oxide layer of 75% Ta and 25% Sc", "family": "dipole layers between amorphous silica and largely crystalline hafnia", "design": {"dopant": "Sc", "codopant": "Ta", "share": 75}, "added_cations_1e14_per_cm2": {"Sc": 1.81, "Ta": 5.44}, "method": "Learned potentials made this structure. NEP89 quenched the two films, and PET-MAD relaxed them, and then, with every mass set to 25 u, melted the middle of the stack at 5000 K, held it at 3200 K for 4.5 ps, cooled it to 1400 K in 9 ps and then to 100 K, and relaxed it. r²SCAN at 500 eV (PAW, Γ point, dipole correction) then relaxed it for up to 12 steps, towards 0.12 eV/Å. Atoms tagged 0 stayed where the potentials put them, and those tagged 2 moved as one body. The undoped stacks' and crystalline oxides' values were calculated beforehand in the DFT code, with the same PAW files. A threshold shift is the vacuum step of a blank, which is the same stack with a layer of HfO₂, less this stack's.", "check_against_measurements": "This method missed its check: for six elements, differences between mean shifts were 0.32 V off, where 0.25 was allowed and predicting no change gives 0.44. That supports a large change's direction, and not its size. The other quantities are unchecked. Measured with Sc alone, in other stacks: −0.05 V for a whole film of its oxide, with fixed charge taken out (Adachi et al., ECS Transactions 11(4), 157, 2007).", "limits": "There is no silicon channel, gate metal or fixed charge, and the layer was put at the interface by hand. The potentials have no explicit long-range electrostatics. PET-MAD's energies favour large dipoles more than r²SCAN's do, so it probably exaggerates differences between layers. The slab's free faces can set its gap. The melt's height is fixed by an assumed volume for each oxide, which the added thickness mostly repeats.", "note": "This is one small glass. Its step scatters from glass to glass by 0.6 to 1.2 V, depending on the layer, so only the mean of many is a prediction. A state's shares are as the DFT code divides it among the atoms, and another division would give other shares.", "zero_of_the_shifts": "The blank only adds HfO₂ to HfO₂, which should shift nothing, yet its vacuum step lies 0.26 ± 0.05 V from that of the stack with no layer, for an unknown cause. So the zero of these shifts is unsure by about that much, and those from the blank were mostly more negative than the measured ones. This layer's mean shift is negative from the blank and positive from the stack with no layer, so the calculation doesn't show which way it moves a threshold.", "threshold_shift_of_all_cells_V": {"mean": -0.075, "standard_error": 0.071, "cells": 124, "mean_from_the_stack_with_no_layer": 0.193}, "r2SCAN": {"vacuum_step_hafnia_less_silica_eV": -2.083, "slab_gap_eV": 3.468, "highest_filled_state_shares": {"O": 0.95, "Si": 0.04, "Hf": 0.0, "Sc": 0.01, "Ta": 0.0}, "lowest_empty_state_shares": {"O": 0.43, "Si": 0.0, "Hf": 0.56, "Sc": 0.0, "Ta": 0.0}, "threshold_shift_V": 0.854, "largest_force_left_eV_per_angstrom": 0.074, "dopants": {"Sc": {"effective_coordination_number": 4.53, "oxygen_bond_angstrom": 2.064, "share_of_its_oxygens_on_Si": 0.6, "share_of_its_oxygens_on_Hf": 0.5}, "Ta": {"effective_coordination_number": 4.95, "oxygen_bond_angstrom": 1.928, "share_of_its_oxygens_on_Si": 0.29, "share_of_its_oxygens_on_Hf": 0.64}}, "Si_O_Si_bridges": 41, "oxygens_on_one_Si": 14, "O_O_bonds": 0}, "structure_from_the_learned_potentials": {"cell_angstrom": [10.5, 10.5, 30.0], "elements": "O Si O O Si Si O O O O O Si O Si O Si O O Si O O O O Si Si O Si O Si O Si O O O Si Si O O Si O O O Si O Si O Si Si Si O O O Si Si O O O Si O O O O O O O Si O O O O O O O O O Hf Hf O O O O O O O O Hf O O O O O O O Hf O O O O O O Hf Hf O O O O Hf O Hf Hf O O O Hf Hf O O O O Hf O O O Hf O Hf O O O Hf Hf Hf O Hf O Hf O Hf Hf Hf Hf O O Hf O O Sc O Ta O O Ta Ta O O Sc O Ta O O O O O Ta O O O Ta O O", "tags": "10000011001001100010110110111100101010111001000100110000111000100000101021221112222212211222121221111221111112211112122111212222222222111122111111111111111111111111111111", "positions_angstrom": [[8.445, 9.418, 9.839], [5.124, 1.172, 6.438], [5.323, 3.706, 8.776], [8.865, 1.651, 6.141], [7.66, 2.62, 6.66], [10.136, 1.412, 7.111], [6.809, 1.979, 12.981], [3.408, 0.502, 10.54], [8.237, 4.099, 6.408], [4.528, 6.225, 8.782], [10.164, 9.239, 12.125], [8.641, 9.618, 8.268], [7.549, 8.554, 5.417], [3.316, 1.123, 12.009], [3.281, 2.724, 12.016], [0.167, 6.698, 8.802], [8.772, 8.165, 7.566], [3.753, 8.69, 9.243], [2.775, 9.898, 9.579], [9.89, 0.076, 7.99], [1.694, 4.747, 12.21], [4.693, 0.642, 12.671], [0.75, 8.021, 8.006], [8.277, 6.73, 16.415], [0.656, 8.228, 11.292], [2.434, 0.303, 8.302], [7.336, 8.718, 10.845], [7.913, 7.462, 11.592], [2.385, 3.773, 11.169], [3.363, 4.559, 10.199], [5.025, 7.752, 8.827], [9.002, 6.321, 5.598], [6.079, 1.701, 10.488], [10.246, 2.674, 8.14], [6.992, 3.519, 13.486], [6.013, 2.256, 8.973], [9.905, 1.485, 10.618], [3.163, 4.462, 7.379], [10.28, 2.92, 9.79], [1.544, 7.372, 12.314], [6.877, 10.008, 11.771], [3.552, 1.296, 6.058], [1.809, 5.321, 7.077], [1.863, 0.659, 12.628], [9.44, 5.14, 6.626], [1.423, 5.681, 8.63], [2.34, 0.419, 6.692], [1.035, 5.963, 13.038], [8.935, 7.883, 5.958], [7.305, 10.165, 7.544], [1.471, 9.316, 10.392], [9.716, 1.344, 13.519], [4.047, 4.688, 8.771], [1.264, 8.144, 6.457], [5.156, 1.198, 8.076], [0.493, 4.634, 6.356], [6.127, 8.156, 9.908], [6.141, 0.941, 11.946], [9.471, 4.156, 10.34], [9.471, 5.82, 8.104], [0.996, 1.225, 6.287], [10.416, 8.448, 5.553], [9.956, 5.872, 12.989], [2.024, 6.709, 6.21], [6.22, 2.295, 5.948], [6.49, 9.203, 6.495], [7.465, 2.416, 8.264], [5.609, 8.139, 7.351], [10.367, 7.155, 10.317], [2.268, 9.375, 6.17], [1.357, 2.959, 10.231], [5.518, 10.246, 5.761], [4.458, 5.03, 24.533], [1.396, 5.174, 20.935], [6.942, 10.278, 22.766], [8.417, 3.279, 24.153], [5.931, 5.3, 19.027], [5.753, 8.692, 20.848], [7.126, 3.52, 18.845], [1.692, 3.276, 22.767], [4.46, 8.528, 24.53], [6.94, 3.28, 22.77], [9.665, 3.287, 22.565], [4.46, 1.529, 24.53], [1.915, 6.575, 17.248], [5.828, 5.03, 23.06], [4.418, 10.281, 22.573], [6.148, 4.677, 20.941], [1.612, 5.907, 14.549], [1.693, 6.776, 22.769], [2.018, 1.524, 24.58], [9.712, 1.531, 24.519], [1.526, 1.957, 18.308], [0.579, 5.026, 23.052], [9.101, 2.859, 17.267], [7.272, 8.53, 24.581], [2.017, 5.023, 24.582], [8.455, 1.324, 19.662], [3.863, 0.709, 19.089], [6.144, 1.636, 21.017], [3.644, 2.8, 17.772], [0.582, 8.525, 23.05], [4.414, 6.781, 22.575], [10.1, 6.598, 19.032], [7.444, 6.57, 19.652], [8.326, 8.058, 17.335], [9.225, 4.624, 18.275], [0.226, 3.617, 15.437], [6.728, 8.386, 18.844], [0.583, 1.525, 23.049], [7.273, 1.528, 24.58], [5.751, 6.963, 17.605], [7.192, 4.528, 12.295], [1.167, 3.353, 19.874], [7.49, 1.646, 17.822], [2.018, 8.527, 24.581], [8.25, 3.408, 14.514], [6.942, 6.778, 22.771], [1.695, 10.276, 22.764], [9.16, 7.263, 20.582], [4.096, 6.188, 19.359], [3.124, 3.557, 19.505], [9.711, 5.031, 24.526], [7.528, 2.981, 20.741], [9.713, 8.527, 24.521], [8.418, 6.777, 24.154], [4.413, 3.284, 22.575], [9.665, 6.78, 22.565], [7.271, 5.028, 24.583], [3.163, 3.275, 24.159], [8.419, 10.277, 24.151], [5.83, 1.528, 23.059], [9.668, 10.279, 22.565], [3.165, 10.275, 24.156], [0.155, 8.59, 20.982], [2.983, 6.464, 20.899], [8.071, 1.024, 16.024], [3.73, 7.585, 17.161], [3.164, 6.775, 24.159], [5.831, 8.529, 23.058], [9.841, 10.46, 20.308], [5.495, 1.846, 17.275], [9.46, 3.96, 20.091], [4.142, 9.798, 20.517], [7.226, 6.661, 15.182], [6.631, 10.254, 18.041], [8.646, 5.609, 11.58], [0.338, 0.786, 15.851], [9.407, 2.185, 15.353], [4.266, 6.432, 15.553], [0.082, 10.0, 18.481], [1.393, 0.393, 17.271], [4.734, 0.004, 17.414], [2.79, 8.39, 20.686], [7.61, 5.386, 17.194], [0.287, 7.826, 17.62], [2.057, 9.048, 17.215], [1.327, 4.956, 16.168], [4.575, 8.891, 18.641], [5.093, 4.406, 17.353], [3.183, 0.992, 16.619], [9.873, 6.303, 16.372], [2.79, 3.875, 16.332], [0.049, 0.58, 12.122], [0.687, 4.362, 18.075], [4.538, 9.165, 16.141], [8.335, 8.995, 20.031], [5.79, 5.47, 15.846], [5.828, 4.136, 14.522], [0.567, 1.55, 20.869]]}, "structure_after_r2SCAN": {"cell_angstrom": [10.5, 10.5, 30.0], "elements": "O Si O O Si Si O O O O O Si O Si O Si O O Si O O O O Si Si O Si O Si O Si O O O Si Si O O Si O O O Si O Si O Si Si Si O O O Si Si O O O Si O O O O O O O Si O O O O O O O O O Hf Hf O O O O O O O O Hf O O O O O O O Hf O O O O O O Hf Hf O O O O Hf O Hf Hf O O O Hf Hf O O O O Hf O O O Hf O Hf O O O Hf Hf Hf O Hf O Hf O Hf Hf Hf Hf O O Hf O O Sc O Ta O O Ta Ta O O Sc O Ta O O O O O Ta O O O Ta O O", "tags": "10000011001001100010110110111100101010111001000100110000111000100000101021221112222212211222121221111221111112211112122111212222222222111122111111111111111111111111111111", "positions_angstrom": [[8.461, 9.38, 9.837], [5.124, 1.172, 6.438], [5.323, 3.706, 8.776], [8.865, 1.651, 6.141], [7.66, 2.62, 6.66], [10.136, 1.412, 7.111], [6.945, 1.865, 12.969], [3.464, 0.497, 10.525], [8.237, 4.099, 6.408], [4.528, 6.225, 8.782], [10.187, 9.192, 12.129], [8.641, 9.618, 8.268], [7.549, 8.554, 5.417], [3.373, 1.126, 11.994], [3.338, 2.726, 11.99], [0.167, 6.698, 8.802], [8.772, 8.165, 7.566], [3.753, 8.69, 9.243], [2.792, 9.905, 9.579], [9.89, 0.076, 7.99], [1.703, 4.716, 12.204], [4.743, 0.651, 12.672], [0.75, 8.021, 8.006], [8.484, 6.471, 16.425], [0.698, 8.192, 11.315], [2.434, 0.303, 8.302], [7.35, 8.669, 10.833], [7.927, 7.409, 11.578], [2.399, 3.75, 11.162], [3.34, 4.559, 10.182], [5.025, 7.752, 8.827], [9.002, 6.321, 5.598], [6.1, 1.694, 10.489], [10.246, 2.674, 8.14], [7.148, 3.376, 13.525], [6.013, 2.256, 8.973], [9.896, 1.449, 10.595], [3.163, 4.462, 7.379], [10.286, 2.886, 9.796], [1.583, 7.341, 12.349], [6.88, 9.951, 11.749], [3.552, 1.296, 6.058], [1.809, 5.321, 7.077], [1.921, 0.652, 12.593], [9.44, 5.14, 6.626], [1.423, 5.681, 8.63], [2.34, 0.419, 6.692], [1.085, 5.922, 13.07], [8.935, 7.883, 5.958], [7.305, 10.165, 7.544], [1.496, 9.322, 10.428], [9.826, 1.21, 13.512], [4.047, 4.688, 8.771], [1.264, 8.144, 6.457], [5.156, 1.198, 8.076], [0.493, 4.634, 6.356], [6.13, 8.126, 9.909], [6.19, 0.899, 11.928], [9.502, 4.139, 10.349], [9.471, 5.82, 8.104], [0.996, 1.225, 6.287], [10.416, 8.448, 5.553], [10.004, 5.859, 13.041], [2.024, 6.709, 6.21], [6.22, 2.295, 5.948], [6.49, 9.203, 6.495], [7.465, 2.416, 8.264], [5.609, 8.139, 7.351], [10.41, 7.136, 10.331], [2.268, 9.375, 6.17], [1.363, 2.904, 10.261], [5.518, 10.246, 5.761], [4.722, 4.749, 24.558], [1.639, 4.897, 20.965], [7.207, 9.998, 22.79], [8.682, 2.998, 24.177], [6.164, 5.043, 19.065], [6.006, 8.43, 20.868], [7.343, 3.26, 18.877], [1.957, 2.995, 22.791], [4.724, 8.247, 24.554], [7.204, 2.999, 22.794], [9.929, 3.007, 22.59], [4.725, 1.248, 24.555], [2.11, 6.348, 17.29], [6.092, 4.749, 23.084], [4.682, 10.0, 22.597], [6.418, 4.415, 20.978], [1.714, 5.79, 14.566], [1.957, 6.495, 22.793], [2.282, 1.243, 24.605], [9.977, 1.25, 24.543], [1.708, 1.699, 18.318], [0.843, 4.746, 23.076], [9.29, 2.655, 17.261], [7.536, 8.249, 24.606], [2.282, 4.743, 24.606], [8.708, 1.066, 19.656], [4.047, 0.436, 19.1], [6.402, 1.343, 21.035], [3.857, 2.593, 17.734], [0.846, 8.244, 23.074], [4.678, 6.5, 22.599], [10.337, 6.356, 19.062], [7.681, 6.315, 19.671], [8.559, 7.797, 17.353], [9.448, 4.398, 18.29], [0.437, 3.405, 15.424], [6.966, 8.14, 18.864], [0.847, 1.244, 23.073], [7.537, 1.247, 24.604], [5.963, 6.72, 17.63], [7.311, 4.435, 12.374], [1.388, 3.091, 19.865], [7.709, 1.406, 17.832], [2.282, 8.246, 24.605], [8.418, 3.241, 14.54], [7.206, 6.498, 22.795], [1.959, 9.996, 22.788], [9.4, 7.005, 20.61], [4.348, 5.938, 19.418], [3.34, 3.31, 19.483], [9.975, 4.75, 24.55], [7.776, 2.711, 20.758], [9.977, 8.247, 24.546], [8.683, 6.496, 24.178], [4.677, 3.004, 22.6], [9.93, 6.499, 22.589], [7.535, 4.748, 24.608], [3.428, 2.994, 24.184], [8.683, 9.997, 24.175], [6.094, 1.248, 23.083], [9.933, 9.999, 22.589], [3.429, 9.994, 24.181], [0.403, 8.319, 21.002], [3.219, 6.213, 20.932], [8.265, 0.811, 16.019], [3.927, 7.366, 17.185], [3.429, 6.494, 24.184], [6.095, 8.249, 23.083], [10.084, 10.193, 20.312], [5.714, 1.614, 17.314], [9.697, 3.696, 20.094], [4.399, 9.551, 20.544], [7.422, 6.424, 15.205], [6.858, 10.009, 18.05], [8.693, 5.569, 11.614], [0.53, 0.581, 15.847], [9.58, 1.998, 15.349], [4.43, 6.206, 15.602], [0.315, 9.741, 18.487], [1.606, 0.165, 17.246], [4.953, -0.227, 17.454], [3.052, 8.141, 20.748], [7.807, 5.141, 17.216], [0.489, 7.597, 17.637], [2.265, 8.813, 17.202], [1.519, 4.754, 16.158], [4.811, 8.644, 18.678], [5.3, 4.172, 17.393], [3.406, 0.769, 16.632], [10.075, 6.015, 16.419], [2.994, 3.673, 16.305], [0.12, 0.519, 12.056], [0.901, 4.124, 18.067], [4.743, 8.938, 16.182], [8.58, 8.736, 20.047], [5.973, 5.266, 15.884], [5.977, 3.917, 14.582], [0.812, 1.274, 20.891]]}, "run_times": ["melt and quench of 2 cells with the learned potential PET-MAD, 64 runs (170 atoms): 2,195 to 5,505 s each on 4 vCPUs (AMD EPYC, Intel Xeon).", "r²SCAN relaxation, 126 runs (170 atoms): 146 to 971 s each on 16 vCPUs (AMD EPYC, Intel Xeon).", "HSE06 single point, 4 runs (170 atoms): 446 to 531 s each on 16 vCPUs (AMD EPYC)."]}